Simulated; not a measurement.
{"formula": "Hf3Te4", "space_group": "P6_3/m", "property": "plasma frequency and Fermi velocity", "method": {"name": "r²SCAN+rVV10", "program": "Our DFT code and BoltzTraP2 26.3.1", "known_error": "In our tests on 28 metals, its plasma frequencies missed the measured ones by 13% in the median and were mostly too high, most of all in the magnets Fe and FeSn, at 1.7 and 2.6 times the measured."}, "notes": ["BoltzTraP2 interpolated the bands from 72 irreducible k-points. The sums over the Fermi surface are at 300 K, without spin–orbit coupling. The plasma frequency is Drude's, unscreened. All electrons are taken to have one mean free path λ, which isn't calculated. Correlations that make electrons heavier are left out."], "values": {"plasma_frequency_eV": 1.9, "rms_fermi_velocity_1e5_m_per_s": 3.54, "resistivity_times_mean_free_path_1e-16_ohm_m2": 56.3, "lowest_plasma_frequency_eV": 1.29, "highest_plasma_frequency_eV": 2.14, "resistivity_times_mean_free_path_along_best_axis_1e-16_ohm_m2": 46.9, "resistivity_times_mean_free_path_along_worst_axis_1e-16_ohm_m2": 94.3}, "structure": {"cell": {"a": 10.884, "c": 3.923}, "sites": [["Hf", "6h", 0.4911, 0.1234, 0.25], ["Te", "2c", "1/3", "2/3", 0.25], ["Te", "6h", 0.3406, 0.2869, 0.25]], "relaxed_in": "r²SCAN+rVV10", "starting_structure": "a calculated one from the Open Quantum Materials Database"}, "ground_state": {"method": "r²SCAN+rVV10", "program": "our DFT code", "energy_above_hull_meV_per_atom": 15, "magnetic_order": "none"}, "notes_on_the_results": {"notes": ["The plasma frequency is 2.14 eV in the ab plane and 1.29 along c, with a root mean square of 1.90. On their own k-mesh, these sums have 0.32 states per eV and atom at the Fermi level.", "The resistivity times λ is 46.9 × 10⁻¹⁶ Ω m² in the ab plane and 94.3 along c, with a harmonic mean of 56.3.", "The remaining notes are on the crystal's structure and ground state.", "An estimate puts this formula's other structure higher. It rests on a stored DFT result in VASP's r²SCAN+rVV10, shifted by a fit to the scale of our DFT code's r²SCAN+rVV10. Only the shift depends on a structure that a learned potential relaxed."]}, "run_times": {"this_property": ["Our DFT code, r²SCAN+rVV10 single point with band energies (14 atoms, 160 k-points, bands at 35 k-points): 22 s on 4 vCPUs (AMD EPYC 9R05).", "Our DFT code, r²SCAN+rVV10 single point with band energies (14 atoms, 160 k-points, bands at 72 k-points): 21 s on 16 vCPUs (Intel Xeon).", "Our DFT code, r²SCAN+rVV10 single point with band energies (14 atoms, 160 k-points, bands at 320 k-points): 4 s on one H100 GPU.", "BoltzTraP2, band interpolation and Boltzmann transport, 2 runs (14 atoms, 7 bands): 3 s (35 irreducible k-points) and 3 s (72 irreducible k-points) on 4 vCPUs (Intel Xeon).", "Together these used 7.5 vCPU-minutes and 4 s of an H100."]}}